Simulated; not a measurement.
{"formula": "Y2CoNiSn4", "space_group": "Pm", "property": "orbital make-up of the electronic states", "method": {"name": "r²SCAN, with Löwdin's projections of the states", "program": "our DFT code", "known_error": "In our tests on 61 crystals, our DFT code and VASP agreed within 0.05 eV on a centre and 1 point on a share nine times in ten, but another choice of orbitals often changes a share by 10 to 60% of itself, and typically moves a centre by 0.1 eV, or by 0.3 for an early metal's d and 0.7 for a metal's p."}, "notes": ["Our DFT code projects the states on free atoms' orbitals, made orthogonal by Löwdin's method, and our own script averages over energy, so counts and shares are approximate.", "A shell's centre is the mean energy of the middle 80% of its filled states, over all its element's atoms, and its marks are the means around their 10% and 90% points. Its count includes its share of the bonds, so a formally empty shell has one too.", "Energies are from the Fermi level, and states are counted down to −12 eV, or −17 for Y 4d, Sn 5s and Sn 5p. A shell may have gaps between its marks, so its centre is a mean and needn't be a level. Weight in a distant band can pull a mark far out, and the centre too.", "Densities of states are of both spins, and are converged to about 5%, except beside narrow peaks and in dips. Those at the Fermi level are averaged over about 0.1 eV, so beside a steep edge they take in its tail.", "The rest of the states lies in shells that aren't named, such as most elements' outer s, or in no orbital, as between the atoms. Most metals' empty p shells aren't projected on, so their neighbours' counts and shares take in part of that weight.", "The d shell of Y is wide enough to take in part of the neighbours' states, so its weight in the filled states and at the Fermi level can be too high.", "These states are calculated without spin–orbit coupling, which would split Sn 5p.", "The remaining notes are on the crystal's structure and ground state.", "r²SCAN puts the magnetic metals Cr, Fe and Co too low in energy beside many of their compounds, so one that has been made can seem unstable, most of all where that element is among its competing phases."], "caution": "The crystal's structure or ground state is in some doubt; see the notes after the results.", "values": {"filled_shells": {"Y 4d": {"electrons_per_atom": 2.1, "centre_eV": -2.48, "lower_mark_eV": -7.2, "upper_mark_eV": -0.5}, "Co 3d": {"electrons_per_atom": 8.0, "centre_eV": -1.93, "lower_mark_eV": -3.4, "upper_mark_eV": -0.8}, "Ni 3d": {"electrons_per_atom": 8.9, "centre_eV": -2.16, "lower_mark_eV": -3.3, "upper_mark_eV": -1.3}, "Sn 5s": {"electrons_per_atom": 1.4, "centre_eV": -7.94, "lower_mark_eV": -10.2, "upper_mark_eV": -3.7}, "Sn 5p": {"electrons_per_atom": 2.9, "centre_eV": -3.24, "lower_mark_eV": -7.1, "upper_mark_eV": -1.0}}, "states_at_the_fermi_level_per_eV_per_atom": 0.28, "mean_states_per_eV_per_atom_in_ranges_from_the_fermi_level": {"−1.5 to 0 eV": 0.68, "−0.3 to 0 eV": 0.33, "0 to 0.3 eV": 0.5, "0 to 1.5 eV": 0.56}, "shares_at_the_fermi_level_percent": {"Sn 5p": 28, "Y 4d": 25, "Co 3d": 25, "Ni 3d": 11, "Sn 5s": 3, "the rest": 7}, "states_at_the_fermi_level_per_eV_per_atom_of_its_element": {"Y 4d": 0.29, "Co 3d": 0.57, "Ni 3d": 0.26, "Sn 5s": 0.018, "Sn 5p": 0.16}}, "structure": {"cell": {"a": 4.401, "b": 4.35, "c": 9.321, "beta": 98.92}, "sites": [["Y", "1a", 0, 0, 0], ["Y", "1b", 0.3548, 0.5, 0.4653], ["Co", "1a", 0.8647, 0, 0.5835], ["Ni", "1b", 0.4816, 0.5, 0.8829], ["Sn", "1a", 0.4192, 0, 0.7344], ["Sn", "1a", 0.8297, 0, 0.3165], ["Sn", "1b", 0.5195, 0.5, 0.1478], ["Sn", "1b", 0.9297, 0.5, 0.735]], "relaxed_in": "r²SCAN", "starting_structure": "a calculated one from the Open Quantum Materials Database"}, "ground_state": {"method": "r²SCAN", "program": "our DFT code", "energy_above_hull_meV_per_atom": 72, "magnetic_order": "antiferromagnetic"}, "notes_on_the_results": {"notes": ["Within 1.5 eV of the Fermi level the density of states, per eV and atom and averaged over about 0.1 eV, is highest (1.12) at −1.10 eV. Within 1.5 eV of the Fermi level it is lowest (0.22) at +0.70 eV.", "The remaining notes are on the crystal's structure and ground state.", "The crystal's relaxation began in space group Amm2 with 8 atoms in the primitive cell, and didn't keep that symmetry.", "Only some starts reach its moments, and DFT often gives such a metal moments that the real one lacks, so this one's may not be real."]}, "run_times": {"this_property": ["Our DFT code, r²SCAN single point with density of states (16 atoms, 144 k-points, 847-point k-mesh for the density of states, spin-polarised): 2.8 min on 16 vCPUs (AMD EPYC)."]}}